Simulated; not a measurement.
{"formula": "CsRbCo2Cl6", "space_group": "C2/c", "property": "Bader charges", "method": {"name": "r²SCAN+U+rVV10 (U = 2.3 eV on Co), with Bader's analysis of the density", "program": "our DFT code", "known_error": "In our tests on over 100 crystals, our DFT code's and VASP's mean charges of an element differed by 0.01 e in the median, and by about 0.3 e at most, in perchlorates, where our DFT code's match a calculation with all the electrons."}, "notes": ["A Bader charge is not an oxidation state: in a salt it's usually smaller, and in an alloy it also counts how the atoms share the space.", "Our own script averages the atoms' charges, and gives any maximum of the density on a bond between two like atoms of a non-metal or metalloid to those atoms.", "The remaining notes are on the crystal's structure and ground state.", "In our tests on five chlorides and bromides, the gap in r²SCAN with a U was up to 1.5 eV too narrow.", "r²SCAN+U+rVV10 can choose the wrong magnetic order, or give one to a crystal that really has none."], "values": {"mean_charges_e": {"Cs": 0.89, "Rb": 0.87, "Co": 1.21, "Cl": -0.7}, "mean_basin_volumes_Å3": {"Cs": 39.6, "Rb": 27.5, "Co": 13.1, "Cl": 34.3}}, "structure": {"cell": {"a": 13.811, "b": 11.367, "c": 9.113, "beta": 111.36}, "sites": [["Cs", "4e", 0, 0.1042, 0.25], ["Rb", "4e", 0, 0.6081, 0.25], ["Co", "8f", 0.248, 0.3164, 0.1477], ["Cl", "8f", 0.094, 0.3726, 0.1491], ["Cl", "8f", 0.1042, 0.1552, 0.6479], ["Cl", "8f", 0.2322, 0.1157, 0.0823]], "relaxed_in": "r²SCAN+U+rVV10 (U = 2.3 eV on Co)", "starting_structure": "a calculated one from the Alexandria database"}, "ground_state": {"method": "r²SCAN+U+rVV10", "program": "our DFT code", "energy_above_hull_meV_per_atom": 75, "magnetic_order": "antiferromagnetic"}, "notes_on_the_results": {"notes": ["The basins leave out 10% of the cell, where the density is under 0.001 electrons per bohr³."]}, "run_times": {"this_property": ["Our DFT code, r²SCAN+U+rVV10 single point with Bader charges (20 atoms, 60 k-points, spin-polarised): 71 s on 16 vCPUs (AMD EPYC)."]}}